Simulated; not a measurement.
{"conductor": "Ir (fcc)", "space_group": "Fm-3m (225)", "shape": "a free-standing (100) film", "atoms_in_the_bare_cut's_repeat": "Ir4", "cover_on_the_upper_face": "O", "nominal_thickness_nm_at_r²SCAN's_lattice": 0.77, "series": ["The (100) films of Ir (fcc), with O on the upper face", "Covers on the 0.77 nm (100) film of Ir (fcc)"], "about": "The ballistic conductance counts the channels that are open along the current, with the atoms at rest. It's the most that this perfect periodic structure could pass, with ideal contacts, and isn't a resistivity: a real line conducts far less once it's longer than a mean free path, and roughness can scatter its surface's states most.", "method": "Plane-wave PAW DFT in VASP, in r²SCAN, PBEsol, RPBE and PBEsol+SOC, at 450 eV, with the datasets O and Ir, about 13 Å of vacuum and no dipole correction. The structure is r²SCAN's, and in PBEsol and RPBE it's scaled evenly to that method's own bulk volume, without being relaxed again. PBEsol+SOC adds spin–orbit coupling to PBEsol's converged potential, without further self-consistency. The self-consistent run, which gives the work function, has a Gaussian smearing of 0.06 eV, and k-points that span 60 Å or more. In its fixed potential we took the bands and their slopes at 1380 k-points in r²SCAN, on a mesh that is 3 times as fine near the Fermi level. Our own script then continued each level linearly across its cell of that mesh, found the chemical potential at 300 K, and averaged the number of open channels over the electrons' energies. The bulk's values are calculated likewise, along the same direction. The nominal thickness is that of a layer that holds the conductor's atoms at the bulk's mean volume for an atom. The adsorption energy is over the bare film and half of a molecule of O2, at 0 K and with no zero-point energy, so a negative one binds. 1 fΩ m² is 10⁻¹⁵ Ω m², and one quantum is 77.5 µS.", "structure_found_by": "It's a flat cut through the crystal. It keeps r²SCAN's bulk lattice along its plane, in the shortest repeat. PBEsol relaxed all its atoms, both as cut and from a shaken start with no symmetry. The shaken one ended no lower, to within 4 meV, so r²SCAN then relaxed the other. Longer repeats and other packings weren't searched, so it needn't be the lowest form, and a real film might reconstruct or break up. One O atom in each 2 of those repeats was then set on the upper face at 6 places in turn, and the whole film was shaken and relaxed in PBEsol. Those ended up to 0.89 eV apart, and r²SCAN relaxed the lowest, in any symmetry that it nearly had and that cost it no energy. Other coverages, other orders and starts beneath the face weren't tried. The cover has one atom in every 2 repeats of the bare film, or 6.7 per nm². It's perfectly ordered, so it changes the bands but scatters nothing. Its atoms lie 3.9 Å apart, in rows that are 3.9 Å apart and run at 45° to [011] and 0° to [001]. r²SCAN's relaxation has 0.1 eV of smearing, and k-points that span 40 Å or more. With those it also tried a start with parallel moments and one with mixed signs. No moment of 0.1 μB stayed that lowers the cell by 3 meV, so the final runs start with no spin.", "tests": "Our sums gave free electrons' exact conductance within 1% in one, two and three dimensions, but they can miscount at a node or a small gap, usually upwards, unless the mesh there is very fine. Several metals' bulk conductances are within about 1% of those that a second code, our DFT code, gave by another method, and CoSi's and CuAl2's within 3%. A finer mesh moved most tested bulks' by at most about 1%. In seven films, of Cu, Ru, Mo, NiAl, MoP, CoSi and NbAs, a cutoff of 600 eV, 5 Å more vacuum, denser k-points or a finer mesh for the bands moved r²SCAN's conductance by at most 1.1%, its excess energy by 0.4% and its work function by 0.03 eV (0.7%). ", "lab_check": "The conductance hasn't been checked against measurements. The work functions missed our check, on 24 clean faces of ten elements, in films of 1.5 nm or more, against Derry, Kern and Worth's recommended values (as arXiv:1902.07811 quotes them). On average r²SCAN's were 0.28 eV (5.9%) off, PBEsol's 0.20 eV (4.2%) and RPBE's 0.41 eV (8.7%), mostly too low, where our mark was 5%. Their changes between faces were 38 to 43% off, against a mark of 35%, though about 89% had the right sign.", "results": {"r²SCAN": {"ballistic_conductance_along": {"[011]": {"in_quanta_of_2e2_over_h_per_nm_of_width": 12.8, "per_area_of_the_cross_section_per_fOhm_m2": 1.29, "the_bulk's_per_fOhm_m2": 2.01, "over_the_bulk's": 0.641, "over_the_bare_film's": 0.571, "quanta_with_the_chemical_potential_shifted_by_eV": {"-0.2": 14.5, "-0.1": 13.9, "+0.1": 12.3, "+0.2": 12.4}, "conductivity_over_the_bulk's_if_all_states_had_one_lifetime": 0.377}, "[001]": {"in_quanta_of_2e2_over_h_per_nm_of_width": 14.7, "per_area_of_the_cross_section_per_fOhm_m2": 1.47, "the_bulk's_per_fOhm_m2": 2.02, "over_the_bulk's": 0.729, "over_the_bare_film's": 0.644, "quanta_with_the_chemical_potential_shifted_by_eV": {"-0.2": 15.1, "-0.1": 14.9, "+0.1": 14.2, "+0.2": 13.7}, "conductivity_over_the_bulk's_if_all_states_had_one_lifetime": 0.393}}, "density_of_states_at_the_chemical_potential_per_eV_and_atom_of_the_conductor": 1.26, "the_bulk's_density_of_states": 0.876, "mean_of_the_two_faces'_work_functions_eV": 5.98, "adsorption_energy_eV_per_atom": -2.08}, "PBEsol": {"lengths_scaled_by": 0.9951, "ballistic_conductance_along": {"[011]": {"in_quanta_of_2e2_over_h_per_nm_of_width": 13.0, "per_area_of_the_cross_section_per_fOhm_m2": 1.31, "the_bulk's_per_fOhm_m2": 2.04, "over_the_bulk's": 0.642, "over_the_bare_film's": 0.578, "quanta_with_the_chemical_potential_shifted_by_eV": {"-0.2": 14.5, "-0.1": 14.0, "+0.1": 12.5, "+0.2": 12.7}, "conductivity_over_the_bulk's_if_all_states_had_one_lifetime": 0.374}, "[001]": {"in_quanta_of_2e2_over_h_per_nm_of_width": 15.0, "per_area_of_the_cross_section_per_fOhm_m2": 1.52, "the_bulk's_per_fOhm_m2": 2.06, "over_the_bulk's": 0.737, "over_the_bare_film's": 0.66, "quanta_with_the_chemical_potential_shifted_by_eV": {"-0.2": 15.2, "-0.1": 15.1, "+0.1": 14.4, "+0.2": 13.7}, "conductivity_over_the_bulk's_if_all_states_had_one_lifetime": 0.396}}, "density_of_states_at_the_chemical_potential_per_eV_and_atom_of_the_conductor": 1.3, "the_bulk's_density_of_states": 0.895, "mean_of_the_two_faces'_work_functions_eV": 5.94, "adsorption_energy_eV_per_atom": -2.17}, "RPBE": {"lengths_scaled_by": 1.0091, "ballistic_conductance_along": {"[011]": {"in_quanta_of_2e2_over_h_per_nm_of_width": 12.7, "per_area_of_the_cross_section_per_fOhm_m2": 1.26, "the_bulk's_per_fOhm_m2": 1.99, "over_the_bulk's": 0.635, "over_the_bare_film's": 0.571, "quanta_with_the_chemical_potential_shifted_by_eV": {"-0.2": 14.4, "-0.1": 13.8, "+0.1": 12.3, "+0.2": 12.5}, "conductivity_over_the_bulk's_if_all_states_had_one_lifetime": 0.374}, "[001]": {"in_quanta_of_2e2_over_h_per_nm_of_width": 14.6, "per_area_of_the_cross_section_per_fOhm_m2": 1.46, "the_bulk's_per_fOhm_m2": 2.01, "over_the_bulk's": 0.725, "over_the_bare_film's": 0.648, "quanta_with_the_chemical_potential_shifted_by_eV": {"-0.2": 15.1, "-0.1": 14.8, "+0.1": 14.0, "+0.2": 13.6}, "conductivity_over_the_bulk's_if_all_states_had_one_lifetime": 0.392}}, "density_of_states_at_the_chemical_potential_per_eV_and_atom_of_the_conductor": 1.37, "the_bulk's_density_of_states": 0.967, "mean_of_the_two_faces'_work_functions_eV": 5.73, "adsorption_energy_eV_per_atom": -1.74}, "PBEsol+SOC": {"lengths_scaled_by": 0.9951, "ballistic_conductance_along": {"[011]": {"in_quanta_of_2e2_over_h_per_nm_of_width": 11.8, "per_area_of_the_cross_section_per_fOhm_m2": 1.2, "the_bulk's_per_fOhm_m2": 1.94, "over_the_bulk's": 0.616, "over_the_bare_film's": 0.641, "quanta_with_the_chemical_potential_shifted_by_eV": {"-0.2": 13.0, "-0.1": 12.3, "+0.1": 12.0, "+0.2": 11.8}, "conductivity_over_the_bulk's_if_all_states_had_one_lifetime": 0.314}, "[001]": {"in_quanta_of_2e2_over_h_per_nm_of_width": 12.1, "per_area_of_the_cross_section_per_fOhm_m2": 1.22, "the_bulk's_per_fOhm_m2": 1.95, "over_the_bulk's": 0.626, "over_the_bare_film's": 0.662, "quanta_with_the_chemical_potential_shifted_by_eV": {"-0.2": 13.3, "-0.1": 12.3, "+0.1": 12.5, "+0.2": 11.9}, "conductivity_over_the_bulk's_if_all_states_had_one_lifetime": 0.307}}, "density_of_states_at_the_chemical_potential_per_eV_and_atom_of_the_conductor": 1.21, "the_bulk's_density_of_states": 0.91}}, "agreement_on_the_conductance_per_area": {"[011]": {"range_across_methods_as_percent_of_their_mean": 9, "it_is": "below the bulk's in every method"}, "[001]": {"range_across_methods_as_percent_of_their_mean": 21, "it_is": "below the bulk's in every method"}}, "inside_the_film": {"about": "In r²SCAN. The shares of the conductance along [011] weigh each state by its projections on the atoms' spheres, which favour d orbitals.", "layers": 4, "spacings_of_the_top_layers_in_the_bulk_and_here_A": [[1.926, 1.911], [1.926, 1.945], [1.926, 1.822]], "the_cover": {"atoms_per_nm2": 6.7, "height_over_the_conductor's_highest_atom_A": 1.29, "bonds_within_1.25_times_its_shortest_A": {"Ir": [1.92, 1.92]}, "percent_of_the_conductance": 4.3}, "percent_of_the_conductance_by_layer_from_the_top": [["Ir2", 26.3], ["Ir2", 21.3], ["Ir2", 20.9], ["Ir2", 27.1]]}, "structure_in_r²SCAN": {"repeat_A": [[2.724, 2.724, 0.0], [-2.724, 2.724, 0.0]], "currents'_directions": {"[011]": [1.0, 0.0, 0.0], "[001]": [0.707, 0.707, 0.0]}, "atoms_A": [["Ir", 1.39, 1.293, 7.621], ["Ir", 0.04, -0.07, 9.443], ["Ir", 1.425, 1.293, 11.387], ["Ir", 0.04, -0.137, 13.298], ["Ir", 1.415, 4.017, 7.621], ["Ir", 0.04, 2.656, 9.443], ["Ir", 1.38, 4.017, 11.387], ["Ir", 0.04, 2.723, 13.298], ["O", 0.04, 1.293, 14.586]]}, "run_times": ["r²SCAN relaxation of a bulk crystal, in VASP, 2 runs (1 atoms): 13 to 29 s each on 16 vCPUs (AMD EPYC).", "r²SCAN bands of a bulk crystal, in VASP (1 atoms): 200 s on 16 vCPUs (AMD EPYC).", "PBEsol relaxation of a bulk crystal, in VASP, 2 runs (1 atoms): 6 to 26 s each on 16 vCPUs (AMD EPYC).", "PBEsol bands of a bulk crystal, in VASP (1 atoms): 95 s on 16 vCPUs (AMD EPYC).", "RPBE relaxation of a bulk crystal, in VASP, 2 runs (1 atoms): 7 to 15 s each on 16 vCPUs (AMD EPYC).", "RPBE bands of a bulk crystal, in VASP (1 atoms): 379 s on 16 vCPUs (AMD EPYC).", "PBEsol bands with spin–orbit coupling of a bulk crystal, in VASP (1 atoms): 740 s on 16 vCPUs (AMD EPYC).", "PBEsol relaxation of a film, in VASP, 9 runs (4 to 9 atoms): 32 to 1,412 s each on 16 vCPUs (AMD EPYC, Intel Xeon).", "r²SCAN relaxation of a film, in VASP, 2 runs (4 to 9 atoms): 76 to 425 s each on 16 vCPUs (AMD EPYC, Intel Xeon).", "r²SCAN single point of a film, in VASP, 5 runs (4 to 9 atoms): 80 to 1,166 s each on 16 vCPUs (AMD EPYC, Intel Xeon).", "r²SCAN bands of a film, in VASP, 2 runs (4 to 9 atoms): 722 to 5,759 s each on 16 vCPUs (AMD EPYC).", "r²SCAN single point of a bulk crystal, in VASP (1 atoms): 42 s on 16 vCPUs (Intel Xeon).", "PBEsol bands of a film, in VASP, 2 runs (4 to 9 atoms): 421 to 1,977 s each on 16 vCPUs (AMD EPYC).", "PBEsol single point of a bulk crystal, in VASP (1 atoms): 30 s on 16 vCPUs (Intel Xeon).", "RPBE bands of a film, in VASP, 2 runs (4 to 9 atoms): 466 to 2,254 s each on 16 vCPUs (AMD EPYC).", "RPBE single point of a bulk crystal, in VASP (1 atoms): 15 s on 16 vCPUs (AMD EPYC).", "PBEsol bands with spin–orbit coupling of a film, in VASP, 2 runs (4 to 9 atoms): 2,646 to 12,094 s each on 16 vCPUs (AMD EPYC, Intel Xeon).", "r²SCAN relaxation of a molecule, in VASP, 2 runs (2 atoms): 24 to 63 s each on 16 vCPUs (AMD EPYC).", "r²SCAN single point of a molecule, in VASP (2 atoms): 34 s on 16 vCPUs (AMD EPYC).", "PBEsol single point of a film, in VASP (4 atoms): 22 s on 16 vCPUs (AMD EPYC).", "PBEsol relaxation of a molecule, in VASP, 2 runs (2 atoms): 14 to 30 s each on 16 vCPUs (AMD EPYC).", "PBEsol single point of a molecule, in VASP (2 atoms): 14 s on 16 vCPUs (AMD EPYC).", "RPBE single point of a film, in VASP (4 atoms): 18 s on 16 vCPUs (AMD EPYC).", "RPBE relaxation of a molecule, in VASP, 2 runs (2 atoms): 17 to 28 s each on 16 vCPUs (AMD EPYC).", "RPBE single point of a molecule, in VASP (2 atoms): 13 s on 16 vCPUs (AMD EPYC)."]}